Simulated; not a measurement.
{"formula": "K3PrPm2O6", "space_group": "C2/m", "property": "electric field gradients and quadrupole couplings", "method": {"name": "r²SCAN", "program": "our DFT code", "known_error": "In our tests on 74 crystals, 83 quadrupole couplings of various elements lay typically 10% from the measured ones, and within 25% four times in five, though small ones can be far off."}, "notes": ["The gradients are for atoms at rest. Vzz is the tensor's principal value of largest size. A coupling is the size of eQVzz/h, for the isotope's tabulated quadrupole moment Q (Stone, IAEA, INDC(NDS)-0833, 2021). A site's number counts its element's sites in the structure's order.", "Any hyperfine field from the 4f moments of Pr and Pm is left out.", "The remaining notes are on the crystal's structure and ground state.", "Pr and Pm are calculated as trivalent, with their 4f electrons held in the core, so those moments and levels are left out. Their PAW files are pslibrary's, regenerated with an added f projector that was set by agreement with VASP.", "Pr's filled 4f level can really lie above the anions' bands, and narrow the gap greatly.", "The gap in r²SCAN is usually too narrow, unless a real 4f level lies inside it."], "values": {"sites": {"K1": {"Vzz_1e21_V_per_m2": -2.77, "asymmetry": 0.01, "Vzz_axis": "at 41° to its shortest bond (to O)", "isotope": "39K", "quadrupole_coupling_size_MHz": 4.04, "highest_NQR_line_MHz": 2.02}, "K2": {"Vzz_1e21_V_per_m2": -2.74, "asymmetry": 0.0, "Vzz_axis": "at 45° to its shortest bond (to O)", "isotope": "39K", "quadrupole_coupling_size_MHz": 4.0, "highest_NQR_line_MHz": 2.0}, "Pr": {"Vzz_1e21_V_per_m2": null}, "Pm": {"Vzz_1e21_V_per_m2": null}, "O1": {"Vzz_1e21_V_per_m2": 0.63, "asymmetry": 0.18, "isotope": "17O", "quadrupole_coupling_size_MHz": 0.392, "highest_NQR_line_MHz": 0.117}, "O2": {"Vzz_1e21_V_per_m2": 0.61, "asymmetry": 0.21, "isotope": "17O", "quadrupole_coupling_size_MHz": 0.376, "highest_NQR_line_MHz": 0.112}}}, "structure": {"cell": {"a": 6.26, "b": 10.843, "c": 6.579, "beta": 108.49}, "sites": [["K", "2a", 0, 0, 0], ["K", "4g", 0, 0.3324, 0], ["Pr", "2d", 0, 0.5, 0.5], ["Pm", "4h", 0, 0.1666, 0.5], ["O", "4i", 0.2262, 0, 0.693], ["O", "8j", 0.2333, 0.331, 0.6927]], "relaxed_in": "r²SCAN", "starting_structure": "a calculated one from the Alexandria database"}, "ground_state": {"method": "r²SCAN", "program": "our DFT code", "energy_above_hull_meV_per_atom": 1, "magnetic_order_without_4f_moments": "none"}, "notes_on_the_results": {"notes": ["In 10²¹ V/m², Vzz comes out as +16.5 (asymmetry 0.01) at Pr and +15.2 (asymmetry 0.01) at Pm. That isn't given as a value, since the 4f electrons are frozen as a round shell, which leaves out their own gradient."]}, "run_times": {"this_property": ["Our DFT code, r²SCAN single point with electric field gradients (12 atoms, 192 k-points): 18 s on 4 vCPUs (Intel Xeon)."]}}